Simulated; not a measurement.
{"formula": "C8H16I4O4U", "space_group": "P2_1/c", "property": "orbital make-up of the electronic states", "method": {"name": "r²SCAN+rVV10, with Löwdin's projections of the states", "program": "our DFT code", "known_error": "In our tests on 61 crystals, our DFT code and VASP agreed within 0.05 eV on a centre and 1 point on a share nine times in ten, but another choice of orbitals often changes a share by 10 to 60% of itself, and typically moves a centre by 0.1 eV, or by 0.3 for an early metal's d and 0.7 for a metal's p."}, "notes": ["Our DFT code projects the states on free atoms' orbitals, made orthogonal by Löwdin's method, and our own script averages over energy, so counts and shares are approximate.", "A shell's centre is the mean energy of the middle 80% of its filled states, over all its element's atoms, and its marks are the means around their 10% and 90% points. Its count includes its share of the bonds, so a formally empty shell has one too.", "What a shell has below the lowest energy that is counted, as in the 2s bands of N, O and F, is left out, so its count can be short.", "Energies are from the valence-band top, and states are counted down to −12 eV. A shell may have gaps between its marks, so its centre is a mean and needn't be a level. Weight in a distant band can pull a mark far out, and the centre too.", "In reality the 5f states of U are much changed by spin–orbit coupling and by correlation, which are left out, so their figures are only a rough guide.", "The shares of the highest filled and the lowest empty state are means over any states that are degenerate with them. Those within 0.3 eV can differ, since a flatter band nearby can outweigh that state.", "The rest of the states lies in shells that aren't named, such as most elements' outer s, or in no orbital, as between the atoms. Most metals' empty p shells aren't projected on, so their neighbours' counts and shares take in part of that weight.", "The d shell of U is wide enough to take in part of the neighbours' states, so its weight in the filled states can be too high.", "These states are calculated without spin–orbit coupling, which would split I 5p.", "The remaining notes are on the crystal's structure and ground state.", "A partly filled 5f shell has several states in r²SCAN, and a calculation can end in one that is up to 0.1 eV per atom above the lowest, with another gap and another ranking of the magnetic orders.", "The ground state's moments on uranium are the spins alone, without the orbital moments that spin–orbit coupling brings. The real moments on uranium, and their order, may be quite different, or they may vanish.", "r²SCAN puts the filled 5f levels of uranium too high and the empty ones too low, so the real gap may be much wider than r²SCAN's.", "With spin–orbit coupling a gap in r²SCAN+rVV10 is usually too narrow, so it needn't be nearer the real one than the gap without.", "r²SCAN+rVV10 can choose the wrong magnetic order, or give one to a crystal that really has none."], "caution": "The crystal's structure or ground state is in some doubt; see the notes after the results.", "structure": {"cell": {"a": 8.335, "b": 8.712, "c": 15.213, "beta": 122.35}, "sites": [["U", "2a", 0, 0, 0], ["H", "4e", 0.1734, 0.0673, 0.6462], ["H", "4e", 0.1635, 0.1806, 0.2843], ["H", "4e", 0.1717, 0.5684, 0.9569], ["H", "4e", 0.1673, 0.679, 0.3147], ["H", "4e", 0.2863, 0.0584, 0.7839], ["H", "4e", 0.2902, 0.5611, 0.8881], ["H", "4e", 0.2927, 0.1747, 0.2207], ["H", "4e", 0.2899, 0.6723, 0.4536], ["C", "4e", 0.1651, 0.1053, 0.7125], ["C", "4e", 0.1696, 0.2219, 0.2185], ["C", "4e", 0.1666, 0.6066, 0.8866], ["C", "4e", 0.1693, 0.7205, 0.383], ["O", "4e", 0.0017, 0.1616, 0.1247], ["O", "4e", 0.0023, 0.5468, 0.7964], ["I", "4e", 0.2971, 0.6962, 0.6691], ["I", "4e", 0.3021, 0.1941, 0.0078]], "relaxed_in": "r²SCAN+rVV10", "starting_structure": "a measured one from the Crystallography Open Database"}, "values": {"filled_shells": {"U 6d": {"electrons_per_atom": 2.0, "centre_eV": -3.5, "lower_mark_eV": -10.9, "upper_mark_eV": -1.5}, "U 5f": {"electrons_per_atom": 2.9, "centre_eV": -0.46, "lower_mark_eV": -2.3, "upper_mark_eV": 0.0}, "H 1s": {"electrons_per_atom": 0.7, "centre_eV": -5.7, "lower_mark_eV": -9.3, "upper_mark_eV": -2.8}, "C 2p": {"electrons_per_atom": 2.7, "centre_eV": -6.08, "lower_mark_eV": -8.7, "upper_mark_eV": -3.2}, "O 2p": {"electrons_per_atom": 4.1, "centre_eV": -4.77, "lower_mark_eV": -8.2, "upper_mark_eV": -1.3}, "I 5p": {"electrons_per_atom": 5.3, "centre_eV": -1.6, "lower_mark_eV": -2.6, "upper_mark_eV": -0.9}}, "shares_within_0.3_eV_of_the_valence_band_top_percent": {"U 5f": 93, "I 5p": 5, "C 2p": 1, "the rest": 1}, "shares_within_0.3_eV_of_the_conduction_band_bottom_percent": {"U 5f": 82, "I 5p": 16, "the rest": 1}, "shares_of_the_highest_filled_state_percent": {"U 5f": 92, "I 5p": 7, "C 2p": 1, "the rest": 1}, "shares_of_the_lowest_empty_state_percent": {"U 5f": 80, "I 5p": 18, "the rest": 2}}, "ground_state": {"method": "r²SCAN+rVV10", "program": "our DFT code", "energy_above_hull_meV_per_atom": 189, "magnetic_order": "antiferromagnetic", "kind_of_order_is_decided_in_this_method": false}, "notes_on_the_results": {"notes": ["The remaining notes are on the crystal's structure and ground state.", "The magnetic order is undecided, since the lowest states are too close to rank with confidence. The spins lie 8.3 Å or more apart and hardly couple, so they would be paramagnetic at all but the lowest temperatures.", "The ground state's band edges weren't searched for again with spin–orbit coupling, so its gap with that may be too wide."]}, "run_times": {"this_property": ["Our DFT code, r²SCAN+rVV10 single point with density of states (66 atoms, 3×3×3 k-mesh, 245-point k-mesh for the density of states, spin-polarised): 15 min on 16 vCPUs (Intel Xeon)."]}}